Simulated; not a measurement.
{"material": "amorphous Ge₈In₅Se₈₇", "family": "infrared chalcogenide glasses", "design": {"base": "Se", "second": "Ge", "second_percent": 8, "third": "In", "third_percent": 5, "fourth": null, "fourth_percent": 0}, "nominal_atomic_percent": {"Ge": 8.0, "In": 5.0, "Se": 87.0}, "method": "One cell of this glass, which learned potentials quenched from the melt and DFT then relaxed. One cell's values scatter about the glass's. The melts were cooled under a load, which was chosen to bring six trial glasses near their measured densities. So fast a quench leaves more disorder than a real glass has, and the composition may really crystallise or unmix. VASP then calculated the cells in r²SCAN+rVV10 at one k-point, without spin. A cell counts as relaxed if no force is over 0.15 eV/Å. A learned potential proposes how the ions follow a strain or a field, and directions in which it slides are pinned. That can leave one cell's modulus a fifth too high. The moduli are Voigt's averages, an upper bound. Neighbours are counted within 0.4 Å of the sum of their covalent radii but not across four-membered rings, and their means are over the atoms. The mean bond length averages each kind of bond's median. The formation energy is from the elements' crystals and molecules, whose runs had their own cutoff and k-meshes, with no correction. The electrons' responses are plain r²SCAN's. The spectrum is of independent electrons on a finer mesh, with the empty bands raised by HSE06's shift. Tauc's line is fitted where α is 100,000 to 400,000 per cm. The index is at 1550 nm, from that spectrum alone. The index leaves out the defects' absorption, below the Tauc gap or under 0.25 eV in r²SCAN. A nearly gapless cell's index can be a fifth from the others'.", "check_against_measurements": {"summary": "Against measurements on chalcogenide films and glasses, this method's mean error, and its root-mean-square error in a change, were: density 3% low and 4% (32 cases, and 1 with no value); Young's modulus 14% low and 20% (32 cases); index 7% high and 11% (18 cases); dielectric constant κ 4% high and 24% (8 cases, and 2 with no value); Tauc gap 22% low and 29% (27 cases). Over amorphous materials of all sorts, they were 1% high and 2% for 50 bond lengths, and 1% high and 13% for 53 coordination numbers. Between like materials the Tauc gap did no better than predicting no change. There were too few cases to judge dielectric constant κ. No formation energy or thermal conductivity was compared.", "properties": {"density": {"bar": "met", "least_change_taken_as_resolved": "10%"}, "Young's modulus": {"bar": "missed, with an error in a change of 20%, against a bar of 13% and 44% for predicting no change", "least_change_taken_as_resolved": "22%"}, "refractive index": {"bar": "missed, with an error in a change of 11%, against a bar of 3.5% and 22% for predicting no change", "least_change_taken_as_resolved": "13%"}, "mean bond length": {"bar": "missed, with an error in a change of 2.7% among films, against a bar of 2% and 22% for predicting no change", "least_change_taken_as_resolved": "4%"}, "mean coordination number": {"bar": "missed, with an error in a change of 13% (15% among films), against a bar of 10% and 69% for predicting no change", "least_change_taken_as_resolved": "17%"}}, "failed": {"Tauc gap, between like materials": "an error in a change of 29%, against a bar of 9% and 24% for predicting no change"}}, "atoms_in_the_cell": {"Ge": 8, "In": 4, "Se": 85}, "density_g_per_cm3": 4.313, "youngs_modulus_gpa": 12.721, "mean_coordination": 2.289, "mean_bond_length_angstrom": 2.415, "formation_energy_ev_per_atom": -0.037, "static_dielectric_constant": 8.881, "refractive_index": 2.657, "tauc_gap_ev": 1.471, "bulk_modulus_gpa": 10.03, "shear_modulus_gpa": 4.936, "electronic_dielectric_constant": 6.813, "hse06_gap_between_levels_at_gamma_ev": 1.371, "failures": [], "structure_from_the_learned_potential": {"cubic_cell_side_angstrom": 14.324, "positions_angstrom": {"Ge": [[7.238, 10.886, 8.651], [2.938, 4.499, 6.785], [6.383, 1.767, 2.492], [1.77, 10.594, 5.945], [2.708, 0.939, 2.766], [4.151, 8.999, 8.017], [11.597, 7.733, 4.543], [3.15, 12.18, 2.843]], "In": [[3.231, 8.267, 11.861], [3.059, 5.454, 0.018], [0.219, 7.717, 2.522], [0.986, 4.297, 3.505]], "Se": [[9.439, 10.576, 12.873], [2.951, 2.869, 14.207], [11.682, 5.366, 4.165], [5.71, 6.351, 14.157], [7.565, 8.405, 10.555], [13.863, 10.642, 6.962], [11.528, 1.052, 10.804], [9.059, 11.96, 1.881], [9.536, 10.374, 9.045], [6.638, 5.416, 12.114], [5.861, 10.553, 4.421], [2.485, 6.242, 2.465], [3.292, 2.221, 6.109], [9.158, 4.169, 2.667], [6.37, 9.244, 7.146], [11.679, 7.677, 13.786], [8.682, 12.1, 6.033], [6.2, 14.179, 1.088], [6.664, 2.525, 6.104], [11.616, 4.191, 9.906], [2.461, 4.617, 9.118], [3.263, 10.976, 8.969], [14.115, 9.366, 0.61], [4.138, 7.288, 9.606], [7.201, 8.825, 3.658], [10.892, 2.39, 14.141], [10.526, 6.568, 7.816], [11.465, 0.01, 3.519], [5.227, 3.732, 11.421], [10.895, 9.071, 2.695], [10.806, 1.241, 5.421], [13.594, 5.134, 10.658], [7.988, 10.481, 0.442], [1.573, 6.452, 12.588], [0.917, 5.24, 5.876], [3.195, 12.208, 6.95], [12.472, 12.705, 4.883], [7.846, 1.457, 12.387], [7.078, 13.001, 7.565], [2.176, 10.577, 12.505], [7.412, 0.964, 4.504], [5.009, 10.906, 2.193], [8.469, 2.502, 9.225], [10.5, 11.936, 7.496], [6.344, 10.373, 10.802], [13.945, 6.877, 9.065], [10.073, 4.877, 11.653], [2.801, 8.472, 6.134], [0.746, 0.778, 12.355], [1.609, 2.91, 12.225], [3.98, 13.119, 11.7], [10.205, 7.385, 1.226], [8.524, 13.978, 0.773], [12.932, 1.815, 6.178], [10.94, 2.646, 2.099], [11.333, 4.753, 13.56], [1.291, 10.919, 3.621], [13.116, 12.265, 12.142], [9.573, 8.393, 12.196], [11.072, 13.428, 12.104], [8.546, 3.535, 7.105], [13.848, 12.412, 8.497], [14.142, 14.041, 5.889], [7.463, 3.496, 1.242], [9.886, 8.063, 6.125], [4.996, 5.752, 6.692], [13.827, 8.272, 5.004], [4.229, 2.776, 2.778], [5.534, 14.17, 10.151], [11.886, 7.92, 9.21], [2.087, 9.975, 0.429], [10.062, 0.75, 9.001], [1.939, 13.747, 10.797], [5.46, 7.277, 3.242], [1.004, 2.74, 8.891], [5.636, 2.089, 13.08], [5.2, 8.551, 13.62], [5.943, 5.41, 4.558], [2.578, 1.184, 8.157], [2.587, 13.62, 1.049], [3.658, 13.844, 4.463], [13.261, 10.865, 10.318], [7.341, 13.646, 11.5], [13.128, 5.397, 2.312], [0.574, 1.865, 2.857]]}}, "structure_relaxed_by_dft": {"cubic_cell_side_angstrom": 14.399, "positions_angstrom": {"Ge": [[7.305, 11.031, 8.677], [3.125, 4.498, 6.911], [6.442, 1.852, 2.471], [1.714, 10.639, 6.116], [2.741, 0.822, 2.8], [4.24, 9.122, 8.134], [11.515, 7.674, 4.47], [3.114, 12.14, 2.877]], "In": [[3.024, 8.307, 11.876], [3.011, 5.387, 14.294], [0.287, 7.481, 2.804], [1.143, 4.122, 3.689]], "Se": [[9.321, 10.776, 12.887], [3.018, 2.797, 14.18], [11.712, 5.29, 4.27], [5.613, 6.488, 14.29], [7.119, 8.442, 10.979], [13.84, 10.722, 7.055], [11.747, 0.938, 10.772], [9.159, 12.007, 1.873], [9.649, 10.69, 9.042], [6.899, 5.545, 12.397], [5.767, 10.58, 4.417], [2.527, 6.123, 2.429], [3.371, 2.222, 6.178], [9.069, 4.439, 2.654], [6.453, 9.313, 7.232], [12.498, 8.355, 13.879], [8.593, 12.131, 5.904], [6.242, 14.324, 1.072], [6.803, 2.45, 6.173], [11.625, 4.243, 9.785], [2.613, 4.56, 9.238], [3.313, 11.081, 9.097], [13.991, 9.423, 1.04], [4.245, 7.403, 9.746], [7.176, 8.874, 3.705], [10.76, 2.571, 14.219], [10.481, 6.691, 7.824], [11.561, 0.133, 3.517], [5.552, 3.92, 11.461], [10.462, 8.74, 2.582], [10.748, 1.411, 5.38], [13.724, 5.116, 10.236], [8.159, 10.354, 0.556], [1.465, 6.377, 12.554], [1.164, 5.339, 5.932], [3.132, 12.289, 7.072], [12.619, 12.976, 4.862], [8.0, 1.402, 12.373], [7.071, 13.085, 7.457], [2.091, 10.62, 12.811], [7.5, 0.99, 4.443], [5.009, 10.982, 2.164], [8.608, 2.414, 9.282], [10.508, 12.038, 7.252], [6.373, 10.633, 10.855], [13.955, 7.032, 8.802], [10.447, 5.184, 11.659], [2.776, 8.512, 6.367], [0.672, 0.787, 12.294], [1.79, 2.797, 12.093], [3.993, 13.525, 11.831], [11.014, 7.199, 0.892], [8.533, 13.945, 0.666], [12.879, 2.034, 6.085], [10.759, 2.813, 2.094], [11.835, 4.565, 13.393], [1.314, 10.837, 3.741], [13.184, 12.299, 12.357], [9.398, 8.709, 11.928], [11.205, 13.585, 12.296], [8.698, 3.469, 7.182], [13.662, 12.325, 8.747], [14.02, 14.338, 6.274], [7.377, 3.677, 1.234], [9.822, 8.098, 6.062], [5.166, 5.754, 6.852], [13.706, 8.343, 5.042], [4.219, 2.707, 2.764], [5.458, 0.061, 10.127], [11.892, 8.017, 9.179], [2.005, 9.462, 0.421], [10.162, 0.598, 9.066], [1.883, 13.662, 10.882], [5.589, 7.161, 3.334], [1.063, 2.779, 8.905], [5.855, 2.169, 13.035], [4.905, 8.643, 13.758], [6.111, 5.356, 4.716], [2.563, 1.148, 8.19], [2.488, 13.577, 1.08], [3.682, 13.803, 4.483], [13.2, 10.778, 10.616], [7.307, 13.745, 11.308], [13.317, 5.192, 2.529], [0.613, 1.731, 2.97]]}}, "run_times": ["melt and quench on a learned NEP in LAMMPS, and an anneal on PET-MAD-S 1.6, 6 runs (97 to 103 atoms): 641 to 1,100 s each on 4 vCPUs (AMD EPYC, Intel Xeon).", "r²SCAN+rVV10 relaxation in VASP, 6 runs (97 to 103 atoms): 801 to 2,642 s each on 16 vCPUs (AMD EPYC).", "r²SCAN response to a field in VASP, 3 runs (97 to 102 atoms): 1,431 to 3,321 s each on 16 vCPUs (AMD EPYC, Intel Xeon).", "r²SCAN+rVV10 force constants in VASP, 3 runs (97 to 102 atoms): 433 to 853 s each on 16 vCPUs (AMD EPYC, Intel Xeon).", "r²SCAN+rVV10 elastic constants in VASP, 5 runs (97 to 102 atoms): 690 to 1,721 s each on 16 vCPUs (AMD EPYC, Intel Xeon).", "HSE06 levels in VASP, 4 runs (97 to 102 atoms): 213 to 266 s each on 16 vCPUs (AMD EPYC, Intel Xeon).", "r²SCAN optical spectrum in VASP, 4 runs (97 to 102 atoms): 464 to 850 s each on 16 vCPUs (AMD EPYC).", "r²SCAN response to a field in VASP, with no result: 69 s on 16 vCPUs (Intel Xeon).", "r²SCAN+rVV10 elastic constants in VASP, with no result: 1,010 s on 16 vCPUs (AMD EPYC)."]}